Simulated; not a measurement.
{"formula": "Y3GaN2", "space_group": "P6_3/mmc", "property": "band gap", "method": {"name": "HSE06, without phonons or spin–orbit coupling", "program": "dft", "known_error": "In our tests HSE06 closed several narrow gaps, of up to 0.3 eV, and an optical one of 0.75 eV. A zero can also be false where the real crystal has a lower symmetry."}, "notes": ["The calculation keeps the crystal's symmetry, so it could miss a gap that needs orbitals or charges to order, or atoms to pair."], "structure": {"cell": {"a": 3.491, "c": 20.504}, "sites": [["Y", "2a", 0, 0, 0], ["Y", "4f", "1/3", "2/3", 0.1339], ["Ga", "2b", 0, 0, 0.25], ["N", "4f", "1/3", "2/3", 0.5705]], "relaxed_in": "r²SCAN", "starting_structure": "a calculated one from the Open Quantum Materials Database"}, "values": {"band_gap_eV": 0.0}, "ground_state": {"method": "r²SCAN", "program": "dft", "energy_above_hull_meV_per_atom": 117, "band_gap_eV": 0.0, "magnetic_order": "none"}, "run_times": {"this_property": ["HSE06 single point with band energies (12 atoms, 128 k-points, bands at 6 k-points): 2.7 min on 16 vCPUs (AMD EPYC)."]}}